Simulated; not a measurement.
{"formula": "CoMn7(PO4)12", "space_group": "P1", "property": "relaxed structure and formation energy", "method": {"name": "r²SCAN+U (U = 2.3 eV on Co and 1.7 eV on Mn)", "program": "dft", "known_error": "On oxides and halides with a U in our tests, it missed measured formation enthalpies by 0.03 eV per atom and volumes by 1% on average. Its competing phases and elements may have used any of our builds. Put on one zero, their energies agreed within 0.13 meV per atom in nine of ten, but about one magnetic run in fifty ended in another state."}, "notes": ["DFT took every step of the relaxation. No distortion of lower symmetry was looked for, except any that an order of spins or orbitals brings, so the crystal may be unstable against one.", "The hull is built from a list of measured and predicted phases of these elements, in the same method. Most of those were relaxed by a learned potential and then loosely by DFT, which in a few left the potential's cell as it was.", "The energies of the metals with a U, and of O₂, F₂ and Cl₂, each have a shift that is fitted to measured formation enthalpies.", "A label such as Mn1 counts that element's sites, in the structure's order.", "The formation energy is relative to Co's fitted energy, Mn's fitted energy, black P (measured enthalpies usually start from red P or else from white P, which lies higher) and O₂'s fitted energy.", "r²SCAN+U can choose the wrong magnetic order, or give one to a crystal that really has none."], "caution": "Some of these results are doubtful; see the notes after them.", "structure": {"cell": {"a": 8.376, "b": 8.156, "c": 11.453, "alpha": 89, "beta": 89.99, "gamma": 89.87}, "sites": [["Co", "1a", -0.0091, -0.0003, 0.0102], ["Mn", "1a", 0.4347, 0, 0.7665], ["Mn", "1a", 0.4326, 0.5038, 0.4978], ["Mn", "1a", 0.4913, 0.0018, 0.2722], ["Mn", "1a", 0.4932, 0.4998, -0.0023], ["Mn", "1a", 0.934, 0.0037, 0.5023], ["Mn", "1a", 0.9323, 0.4974, 0.7601], ["Mn", "1a", 0.9936, 0.5014, 0.2637], ["P", "1a", 0.0805, 0.3573, 0.5282], ["P", "1a", 0.0784, 0.8549, 0.7374], ["P", "1a", 0.2162, 0.2929, 0.886], ["P", "1a", 0.2103, 0.7864, 0.3906], ["P", "1a", 0.3475, 0.3605, 0.2372], ["P", "1a", 0.357, 0.8582, 0.034], ["P", "1a", 0.5762, 0.1407, 0.529], ["P", "1a", 0.581, 0.6463, 0.7336], ["P", "1a", 0.7149, 0.7174, 0.3751], ["P", "1a", 0.7108, 0.2181, 0.8702], ["P", "1a", 0.8402, 0.1495, 0.2403], ["P", "1a", 0.8474, 0.63, 0.0229], ["O", "1a", 0.0263, 0.9446, 0.8485], ["O", "1a", 0.0441, 0.3877, 0.4], ["O", "1a", 0.0405, 0.1808, 0.5662], ["O", "1a", 0.0852, 0.6702, 0.7655], ["O", "1a", 0.1328, 0.1945, 0.9841], ["O", "1a", 0.0889, 0.6893, 0.3217], ["O", "1a", 0.0941, 0.3425, 0.7922], ["O", "1a", 0.1329, 0.9356, 0.4456], ["O", "1a", 0.1787, 0.8811, 0.066], ["O", "1a", 0.1827, 0.4203, 0.1973], ["O", "1a", 0.2614, 0.3741, 0.5494], ["O", "1a", 0.2409, 0.9229, 0.7021], ["O", "1a", 0.292, 0.446, 0.937], ["O", "1a", 0.3339, 0.844, 0.2998], ["O", "1a", 0.2887, 0.6833, 0.4898], ["O", "1a", 0.341, 0.1889, 0.8259], ["O", "1a", 0.3411, 0.1786, 0.2753], ["O", "1a", 0.3946, 0.6806, 0.0696], ["O", "1a", 0.4033, 0.4703, 0.3373], ["O", "1a", 0.3851, 0.8876, 0.9055], ["O", "1a", 0.462, 0.1244, 0.6318], ["O", "1a", 0.4856, 0.5257, 0.6586], ["O", "1a", 0.4608, 0.3761, 0.1335], ["O", "1a", 0.4536, 0.9783, 0.1076], ["O", "1a", 0.5181, 0.0285, 0.4316], ["O", "1a", 0.5445, 0.6158, 0.8622], ["O", "1a", 0.5777, 0.3224, 0.4887], ["O", "1a", 0.5358, 0.8225, 0.6981], ["O", "1a", 0.6382, 0.8222, 0.2759], ["O", "1a", 0.5846, 0.3133, 0.9375], ["O", "1a", 0.5928, 0.6578, 0.4655], ["O", "1a", 0.635, 0.0625, 0.8229], ["O", "1a", 0.657, 0.1434, 0.2316], ["O", "1a", 0.6834, 0.5751, 0.0668], ["O", "1a", 0.7442, 0.0893, 0.5671], ["O", "1a", 0.7628, 0.6324, 0.7145], ["O", "1a", 0.837, 0.1697, 0.961], ["O", "1a", 0.7942, 0.5686, 0.3206], ["O", "1a", 0.7873, 0.316, 0.7688], ["O", "1a", 0.8351, 0.8194, 0.442], ["O", "1a", 0.8899, 0.321, 0.1993], ["O", "1a", 0.8385, 0.8123, -0.0172], ["O", "1a", 0.9044, 0.526, 0.9216], ["O", "1a", 0.8892, 0.1194, 0.3663], ["O", "1a", 0.9785, 0.476, 0.6002], ["O", "1a", 0.9578, 0.8852, 0.6403], ["O", "1a", 0.9198, 0.0212, 0.163], ["O", "1a", 0.9657, 0.6194, 0.1239]], "relaxed_in": "r²SCAN+U (U = 2.3 eV on Co and 1.7 eV on Mn)", "before_relaxation": {"source": "a calculated one from the Materials Project", "space_group": "P1", "cell": {"a": 8.436, "b": 8.45, "c": 11.757, "alpha": 89.99, "beta": 89.97, "gamma": 89.93}, "sites": [["Co", "1a", 0, 0, 0], ["Mn", "1a", 0.43, 0.0005, 0.764], ["Mn", "1a", 0.4302, 0.5009, 0.5008], ["Mn", "1a", 0.4992, 0.0013, 0.2647], ["Mn", "1a", 0.499, 0.5011, 0.0006], ["Mn", "1a", 0.9303, 0.0018, 0.5008], ["Mn", "1a", 0.9303, 0.5019, 0.7632], ["Mn", "1a", 0.9995, 0.5014, 0.2648], ["P", "1a", 0.0734, 0.3574, 0.5278], ["P", "1a", 0.0738, 0.8579, 0.7379], ["P", "1a", 0.2145, 0.287, 0.8815], ["P", "1a", 0.2147, 0.7876, 0.3823], ["P", "1a", 0.3561, 0.3572, 0.2372], ["P", "1a", 0.3566, 0.8587, 0.0277], ["P", "1a", 0.5732, 0.1448, 0.5281], ["P", "1a", 0.5732, 0.6449, 0.737], ["P", "1a", 0.7148, 0.7148, 0.3827], ["P", "1a", 0.716, 0.2148, 0.8821], ["P", "1a", 0.8557, 0.1445, 0.2366], ["P", "1a", 0.8571, 0.6447, 0.0273], ["O", "1a", 0.0243, 0.9106, 0.8564], ["O", "1a", 0.0261, 0.4095, 0.4086], ["O", "1a", 0.0649, 0.1753, 0.542], ["O", "1a", 0.0654, 0.6757, 0.7237], ["O", "1a", 0.105, 0.1914, 0.9614], ["O", "1a", 0.106, 0.691, 0.3047], ["O", "1a", 0.1225, 0.3958, 0.7996], ["O", "1a", 0.1234, 0.8977, 0.4638], ["O", "1a", 0.184, 0.9026, 0.0595], ["O", "1a", 0.1854, 0.4021, 0.2066], ["O", "1a", 0.2439, 0.4022, 0.5585], ["O", "1a", 0.2442, 0.9023, 0.7063], ["O", "1a", 0.3048, 0.3989, 0.9623], ["O", "1a", 0.3064, 0.8965, 0.3003], ["O", "1a", 0.3234, 0.691, 0.46], ["O", "1a", 0.3242, 0.1912, 0.8041], ["O", "1a", 0.3648, 0.1752, 0.2232], ["O", "1a", 0.3669, 0.6772, 0.0429], ["O", "1a", 0.4042, 0.4098, 0.356], ["O", "1a", 0.4037, 0.9108, 0.9087], ["O", "1a", 0.451, 0.0711, 0.6102], ["O", "1a", 0.4508, 0.5718, 0.6548], ["O", "1a", 0.4781, 0.4298, 0.1543], ["O", "1a", 0.479, 0.9329, 0.1097], ["O", "1a", 0.5256, 0.0923, 0.4092], ["O", "1a", 0.5262, 0.5918, 0.8561], ["O", "1a", 0.5641, 0.3268, 0.5424], ["O", "1a", 0.5646, 0.8269, 0.7236], ["O", "1a", 0.6061, 0.8115, 0.3049], ["O", "1a", 0.607, 0.3105, 0.9605], ["O", "1a", 0.6233, 0.6052, 0.4642], ["O", "1a", 0.6238, 0.1062, 0.8005], ["O", "1a", 0.6847, 0.1012, 0.2068], ["O", "1a", 0.6865, 0.6, 0.0587], ["O", "1a", 0.7442, 0.1006, 0.5589], ["O", "1a", 0.744, 0.6008, 0.706], ["O", "1a", 0.8065, 0.1022, 0.9641], ["O", "1a", 0.8064, 0.6055, 0.3008], ["O", "1a", 0.8229, 0.3125, 0.8044], ["O", "1a", 0.8234, 0.8117, 0.4601], ["O", "1a", 0.8651, 0.3266, 0.2229], ["O", "1a", 0.8666, 0.8287, 0.0427], ["O", "1a", 0.9034, 0.5917, 0.9085], ["O", "1a", 0.9037, 0.0925, 0.3556], ["O", "1a", 0.9507, 0.4315, 0.6095], ["O", "1a", 0.9509, 0.9289, 0.6546], ["O", "1a", 0.9793, 0.0722, 0.1531], ["O", "1a", 0.9785, 0.5707, 0.1097]]}}, "values": {"formation_energy_eV_per_atom": -2.013, "energy_above_hull_meV_per_atom": 102, "band_gap_eV": 0.0, "states_at_fermi_level_per_eV_per_atom": 0.26, "unenhanced_sommerfeld_coefficient_mJ_per_K2_per_mol_of_atoms": 0.62, "density_g_per_cm3": 3.36, "volume_Å3_per_atom": 11.5, "magnetic_order": "ferrimagnetic", "kind_of_order_is_decided_in_this_method": false, "net_moment_μB_per_formula_unit": 0.0, "dimensions_of_bonding": 3, "is_polar": true, "nearest_neighbours_Å": {"P–O": 1.51, "Mn–O": 1.85, "Co–O": 1.86}, "neighbours": {"Co": "6 O at 1.86 to 2.02 Å [CoO₆ octahedron, angles 76 to 104°]", "Mn1, Mn2, Mn3, Mn4, Mn6 and Mn7": "6 O at 1.85 to 1.92 Å [MnO₆ octahedron, angles 85 to 97°]", "Mn5": "6 O at 1.85 to 1.89 Å [MnO₆ octahedron, angles 87 to 94°]", "P1, P2, P3, P4, P5, P6, P7, P8, P9, P10, P11 and P12": "4 O at 1.51 to 1.55 Å", "O1, O5, O9, O37, O42 and O47": "1 P at 1.53 to 1.55 Å and 1 Co at 1.86 to 2.02 Å (P–O–Co 130 to 163°)", "O2, O3, O4, O6, O7, O8, O10, O11, O12, O13, O14, O15, O16, O17, O18, O19, O20, O21, O22, O23, O24, O25, O26, O27, O28, O29, O30, O31, O32, O33, O34, O35, O36, O38, O39, O40, O41, O43, O44, O45, O46 and O48": "1 P at 1.51 to 1.55 Å and 1 Mn at 1.85 to 1.92 Å (P–O–Mn 134 to 159°)"}, "lowest_mixture_of_other_formulas": [{"formula": "MnP2O7", "space_group": "P-1", "share_of_atoms": 0.588, "formation_energy_eV_per_atom": -2.249, "structure_is_from": "the Materials Project"}, {"formula": "MnPO4", "space_group": "P2_1/c", "share_of_atoms": 0.265, "formation_energy_eV_per_atom": -2.34, "structure_is_by_analogy": true}, {"formula": "Co2P2O7", "space_group": "P2_1/c", "share_of_atoms": 0.081, "formation_energy_eV_per_atom": -2.133, "structure_is_from": "the Materials Project"}, {"formula": "O2", "share_of_atoms": 0.066}], "energy_above_that_mixture_meV_per_atom": 102}, "notes_on_the_results": {"notes": ["The states at the Fermi level are averaged over about 0.1 eV. Its bands overlap so little that this average may be what gives it most of them, so they and the Sommerfeld coefficient are only rough.", "The crystal's relaxation moved far from the starting structure.", "Through its 6 O, Co shares corners with 6 P. Through its 6 O, each Mn shares corners with 6 P. Through its 4 O, each P shares corners with 0 to 1 Co and 3 to 4 Mn.", "Started from a learned potential's guess instead, DFT ends with 5 of the 68 atoms over 0.15 Å from the places that are given, by up to 0.32 Å for O. That is 114 meV higher for all 68 atoms together, though on another k-mesh.", "No other structure of this formula was found to lie lower.", "The magnetic order is undecided, since the lowest states are too close to rank with confidence.", "Occupations of the d shells' natural orbitals, out of 1 for each spin, with U = 2.3 eV on Co and 1.7 eV on Mn: Co, majority 1.00 × 3, 0.99 × 2 and minority 0.86, 0.33, 0.26, 0.21, 0.16; Mn1, majority 0.99 × 2, 0.98, 0.45, 0.43 and minority 0.30 × 2, 0.14 × 2, 0.13; Mn2, majority 0.99 × 3, 0.45, 0.44 and minority 0.31, 0.30, 0.15, 0.13, 0.12; Mn3, majority 0.99 × 2, 0.98, 0.49, 0.46 and minority 0.30, 0.29, 0.13, 0.12 × 2. Other sites are left out.", "The electrons with a U may settle in several states, and this is the lowest that a search found in this cell.", "Any gap is under 0.05 eV, as the valence and conduction bands touch or nearly do.", "The crystal comes out as a metal with its U, which suits insulators: a U favours moments, and an order of charges or orbitals that would open a gap can be missed."]}, "run_times": {"relaxation_and_ground_state": ["The learned potential PET-OMat, first guess at the structure, which DFT may not use (68 atoms): 61 s on 4 vCPUs (AMD EPYC).", "r²SCAN+U single point, 154 runs: from 24 s (68 atoms, 8 k-points, spin-polarised, light settings) to 1.9 h (136 atoms, 60 k-points, spin-polarised) on 16 vCPUs, summing to 18 h.", "r²SCAN+U search for the lowest filling of the orbitals, 4 runs (68 atoms, 4 k-points, spin-polarised, light settings): 62 s to 22 min each on 16 vCPUs (Intel Xeon), summing to 39 min.", "r²SCAN+U relaxation, 13 runs (spin-polarised): from 7.5 min (68 atoms, 24 k-points, 14 steps) to 83 min (136 atoms, 32 k-points, 11 steps) on 16 vCPUs, summing to 6.1 h.", "r²SCAN+U single point, 6 runs (68 atoms, 36 k-points, spin-polarised, light settings): 8.0 to 24 min each on 16 vCPUs (Intel Xeon), summing to 73 min.", "r²SCAN+U single point with band energies, 3 runs (68 atoms, 120 k-points, spin-polarised): from 11 min (bands at 44 k-points) to 16 min (bands at 135 k-points) on 16 vCPUs (Intel Xeon), summing to 39 min.", "Together these used 429 vCPU-hours."]}}